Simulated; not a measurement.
{"formula": "YRu2", "space_group": "Fd-3m", "property": "magnetic ground state among collinear orders", "method": {"name": "r²SCAN", "program": "dft", "known_error": "On metals with no moment on V to Ni or in an f shell in our tests, it told rightly whether a magnet has a net moment or is an antiferromagnet in 4 of 7, gave moments to 7 of 18 that have no magnetic order, and made weak magnets' moments several times too large. Its competing phases and elements may have used any of our builds. Put on one zero, their energies agreed within 0.13 meV per atom in nine of ten, but about one magnetic run in fifty ended in another state."}, "notes": ["The moments are spins alone, and a site's is that within a sphere whose radius is about 0.4 of its atom's shortest bond."], "caution": "Some of these results are doubtful; see the notes after them.", "values": {"magnetic_order": "ferromagnetic", "kind_of_order_is_decided_in_this_method": false, "net_moment_μB_per_formula_unit": 0.32, "magnetisation_T": 0.07, "site_moments_μB": {"Y": -0.05, "Ru": 0.2}, "spin_polarisation_at_fermi_level_percent": -44, "list_of_orders": [{"order": "parallel spins", "energy_meV_per_magnetic_atom": 0}, {"order": "spins opposed in half of the Ru–Ru pairs at 4.60 Å (0.3 μB on only 3/4 of the Ru)", "energy_meV_per_magnetic_atom": 1.8}, {"order": "no moments", "energy_meV_per_magnetic_atom": 5.0}]}, "structure": {"origin_choice": 2, "cell": {"a": 7.511}, "sites": [["Y", "8a", 0.125, 0.125, 0.125], ["Ru", "16d", 0.5, 0.5, 0.5]], "relaxed_in": "r²SCAN", "starting_structure": "a calculated one from the Open Quantum Materials Database"}, "ground_state": {"method": "r²SCAN", "program": "dft", "energy_above_hull_meV_per_atom": 27}, "notes_on_the_results": {"notes": ["By their coarse meshes of k-points, the list's energies can be several meV off.", "The polarisation is averaged over about 0.1 eV, and is negative since it favours the minority spin.", "The crystal lies 27 meV per atom above another structure of this formula, one from the Materials Project in space group P6_3/mmc.", "The magnetic order is undecided, since the lowest states are too close to rank with confidence. One of them has opposed spins and no net moment, and the values are for another. DFT often gives a metal weak moments that the real one lacks, so this one's may not be real.", "This is the lowest state found from seven collinear starts. The list's distances and energies, per Ru, are from rougher runs with fewer k-points, on the structure relaxed from parallel spins. With the full k-points, and relaxed only where that promised a gain, the best other state lies 1.7 meV per Ru higher."]}}